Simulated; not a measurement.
{"formula": "Cs3ThF7", "space_group": "Cm", "property": "relaxed structure and formation energy", "method": {"name": "r²SCAN", "program": "our DFT code", "known_error": "On oxides and halides in our tests, it missed measured formation enthalpies by 0.07 eV per atom and volumes by 1% on average. Its competing phases and elements may have used any of our builds. Put on one zero, their energies agreed within 0.13 meV per atom in nine of ten, but about one magnetic run in fifty ended in another state."}, "notes": ["A learned potential took the relaxation's first steps, and DFT finished it. No distortion of lower symmetry was looked for, except any that an order of spins or orbitals brings, so the crystal may be unstable against one.", "The values with spin–orbit coupling rest on a further run, with no atom moved. All the others leave it out. In our tests on ThN and ThTe, the coupling raised the formation energy by 0.01 eV per atom in our DFT code, but by 0.06 and 0.03 in VASP.", "The hull is built from a list of measured and predicted phases of these elements, in the same method. Most of those were relaxed by a learned potential and then loosely by DFT, which in a few left the potential's cell as it was.", "In our tests the cohesive energies of Th to Cm missed by up to 1 eV per atom.", "A label such as Cs1 counts that element's sites, in the structure's order.", "The formation energy is relative to bcc Cs, fcc Th and F₂ molecules.", "Our list of phases has no other structure of this formula, so none was compared.", "Thorium has no stable isotope, so this crystal is radioactive.", "The gap of a halide in r²SCAN is typically 25 to 35% too narrow, by our tests.", "With spin–orbit coupling a gap in r²SCAN is usually too narrow, so it needn't be nearer the real one than the gap without."], "values": {"formation_energy_eV_per_atom": -3.672, "energy_above_hull_meV_per_atom": 17, "cohesive_energy_eV_per_atom": 4.96, "band_gap_eV": 6.65, "gap_is_direct": true, "least_direct_gap_eV": 6.65, "density_g_per_cm3": 4.59, "volume_Å3_per_atom": 25.13, "magnetic_order": "none", "formation_energy_with_spin_orbit_eV_per_atom": -3.673, "band_gap_with_spin_orbit_eV": 6.46, "least_direct_gap_with_spin_orbit_eV": 6.46, "dimensions_of_bonding": 3, "is_polar": true, "nearest_neighbours_Å": {"Th–F": 2.29, "Cs–F": 2.93}, "neighbours": {"Cs1": "7 F at 2.93 to 3.26 Å", "Cs2": "7 F at 2.93 to 3.17 Å", "Th": "7 F (3 at 2.29, 3 at 2.30 and 1 at 2.32 Å)", "F1, F2, F3, F4 and F5": "1 Th at 2.29 to 2.32 Å and 3 Cs at 2.93 to 3.26 Å"}, "lowest_mixture_of_other_formulas": [{"formula": "Cs2ThF6", "space_group": "P-62m", "share_of_atoms": 0.545, "formation_energy_eV_per_atom": -3.866, "structure_is_by_analogy": true}, {"formula": "Cs5ThF9", "space_group": "Cmc2_1", "share_of_atoms": 0.455, "formation_energy_eV_per_atom": -3.476, "structure_is_by_analogy": true}], "energy_above_that_mixture_meV_per_atom": 17}, "structure": {"cell": {"a": 9.493, "b": 9.069, "c": 7.765, "beta": 124.23}, "sites": [["Cs", "2a", 0, 0, 0], ["Cs", "4b", 0.0022, 0.2627, 0.5067], ["Th", "2a", 0.4566, 0, 0.9739], ["F", "2a", 0.1615, 0, 0.7665], ["F", "2a", 0.3694, 0, 0.1963], ["F", "2a", 0.6287, 0, 0.8538], ["F", "4b", 0.1292, 0.3252, 0.213], ["F", "4b", 0.3748, 0.2107, 0.7756]], "relaxed_in": "r²SCAN", "before_relaxation": {"source": "a calculated one from the Alexandria database", "space_group": "Cm", "cell": {"a": 9.541, "b": 9.266, "c": 7.787, "beta": 124.02}, "sites": [["Cs", "2a", 0, 0, 0], ["Cs", "4b", 0.0032, 0.2639, 0.5106], ["Th", "2a", 0.4635, 0, 0.9832], ["F", "2a", 0.1646, 0, 0.7614], ["F", "2a", 0.3684, 0, 0.1977], ["F", "2a", 0.6281, 0, 0.8538], ["F", "4b", 0.1363, 0.33, 0.2212], ["F", "4b", 0.3773, 0.2106, 0.7872]]}}, "notes_on_the_results": {"notes": ["The relaxed crystal is itself among the listed phases, one from Alexandria.", "No moments survive from a start with parallel spins.", "The band gap is direct, at Γ."]}, "run_times": {"relaxation_and_ground_state": ["The learned potential PET-MAD, first guess at the structure, which DFT may not use (11 atoms): 13 s on 4 vCPUs (Intel Xeon).", "Our DFT code, r²SCAN single point, 3 runs (11 atoms): from 12 s (3×3×3 k-mesh) to 33 s (147 k-points) on 4 vCPUs (Intel Xeon), summing to 69 s.", "Our DFT code, r²SCAN relaxation (11 atoms, 32 k-points, 5 steps): 28 s on 4 vCPUs (Intel Xeon).", "Our DFT code, r²SCAN single point with band energies (11 atoms, 32 k-points, bands at 89 k-points): 21 s on 16 vCPUs (Intel Xeon).", "Our DFT code, r²SCAN single point with band energies, 2 runs (11 atoms, 32 k-points): 14 s (bands at 16 k-points) and 20 s (bands at 15 k-points) on 4 vCPUs (Intel Xeon).", "Our DFT code, r²SCAN+SOC single point with band energies, 2 runs (11 atoms, 3×3×3 k-mesh): 15 s (with a search for the band edges over many further k-points) and 16 s (bands at 13 k-points) on 16 vCPUs (Intel Xeon).", "Together these used 23 vCPU-minutes."]}}